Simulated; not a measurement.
{"formula": "TaNiRhZn", "space_group": "F-43m", "property": "magnetic ground state among collinear orders", "method": {"name": "r²SCAN", "program": "dft", "known_error": "On metals of V to Ni other than oxides and halides in our tests, it told rightly whether a magnet has a net moment or is an antiferromagnet in 82 of 96, made strong magnets' net moments 14% too large on average, and gave moments to 13 of 22 that have no magnetic order. Its competing phases and elements may have used any of our builds. Put on one zero, their energies agreed within 0.13 meV per atom in nine of ten, but about one magnetic run in fifty ended in another state."}, "notes": ["The moments are spins alone, and a site's is that within a sphere whose radius is about 0.4 of its atom's shortest bond.", "The values with spin–orbit coupling rest on a further run, with no atom moved and the spins started along c. All the others leave it out.", "Plain r²SCAN's moments in the antiferromagnetic metals that we tested were about right where the measured ones are large, but 1 to 2 μB too high where those are about 2 μB or less. Plain r²SCAN also gives moments, small or large, to many metals that have no magnetic order."], "caution": "Some of these results are doubtful; see the notes after them.", "structure": {"cell": {"a": 6.053}, "sites": [["Ta", "4a", 0, 0, 0], ["Ni", "4c", 0.25, 0.25, 0.25], ["Rh", "4d", 0.75, 0.75, 0.75], ["Zn", "4b", 0.5, 0.5, 0.5]], "relaxed_in": "r²SCAN", "starting_structure": "a calculated one from the Open Quantum Materials Database"}, "values": {"magnetic_order": "antiferromagnetic", "kind_of_order_is_decided_in_this_method": true, "net_moment_μB_per_formula_unit": 0.0, "site_moments_μB": {"Ta": [0.03, -0.03], "Ni": [0.57, -0.57], "Rh": [0.03, -0.03]}, "with_spin_orbit": {"sizes_of_spin_moments_μB": {"Ni": 0.54}}, "without_it_on_the_same_k_points": {"sizes_of_spin_moments_μB": {"Ni": 0.58}}, "list_of_orders": [{"order": "the ground state's order (spins opposed in half of the Ni–Ni pairs at 4.28 Å)", "energy_meV_per_magnetic_atom": -33}, {"order": "parallel spins (0.1 μB on Ni)", "energy_meV_per_magnetic_atom": -1.2}, {"order": "no moments", "energy_meV_per_magnetic_atom": 0}]}, "ground_state": {"method": "r²SCAN", "program": "dft", "energy_above_hull_meV_per_atom": 84}, "notes_on_the_results": {"notes": ["By their coarse meshes of k-points, the list's energies can be several meV off.", "Spins are opposed in half of the Ni–Ni pairs at 4.28 Å and in all at 6.05 Å. The spins form alternating (111) layers, 3.5 Å apart.", "This is the lowest state found from nine collinear starts. The list's distances and energies, per Ni, are from rougher runs with fewer k-points, on the structure relaxed from parallel spins. With the full k-points, and relaxed only where that promised a gain, this state lies 31 meV per Ni below the state without moments. Relaxing this order promised next to no gain, so its structure is the one to which the parallel start relaxed."]}}